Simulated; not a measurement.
{"formula": "Ca4As2Se", "space_group": "Fd-3m", "property": "phonon spectrum", "method": {"name": "harmonic phonons by finite displacements in r²SCAN+rVV10", "program": "The DFT code for the forces and phonopy 4.13 for the interpolation, with our own scripts for the force constants and sums", "known_error": "In our tests of r²SCAN on insulators without moments, the highest optical frequency at Γ, without any longitudinal shift, was typically 1.3% from the measured one (91 crystals) and the entropy at 298 K 1.2% (62), with nine in ten within about 6 and 4%, but one soft polar mode was 30% too low."}, "notes": ["The force constants are from frozen waves at 3 distinct wavevectors, on a superlattice that is at least 17 Å across.", "The LO–TO splitting is from Born charges and ε∞ found by perturbation theory with r²SCAN.", "The optical frequencies at Γ are without the shift of the longitudinal modes.", "The sums over the modes are given whether or not the crystal survives to each temperature, and leave out anharmonicity and thermal expansion.", "An instability between the calculated wavevectors could be missed, as could a weak one to a uniform strain.", "The Debye temperature is that of a Debye spectrum with the same mean frequency, and can lie far from the usual one, which rests on the sound waves.", "The dispersion's lines are in the reciprocal axes of the conventional cell, and run from Γ up to the wave that doubles the primitive cell. A point with * is interpolated, which is least sure for the lowest branches, and can make a real mode imaginary. At ζ = 0 the longitudinal modes have their shift for that direction.", "The remaining notes are on the crystal's structure and ground state.", "The gap in r²SCAN+rVV10 is typically 20 to 30% too narrow, by our tests."], "structure": {"origin_choice": 2, "cell": {"a": 12.198}, "sites": [["Ca", "32e", 0.2368, 0.2368, 0.2368], ["As", "16c", 0, 0, 0], ["Se", "8b", 0.375, 0.375, 0.375]], "relaxed_in": "r²SCAN+rVV10", "starting_structure": "a calculated one from the Alexandria database"}, "values": {"has_imaginary_modes": false, "highest_frequency_cm-1": 260, "optical_frequencies_at_gamma_cm-1": [60, 60, 60, 77, 77, 77, 90, 90, 90, 122, 122, 146, 146, 146, 150, 150, 150, 158, 158, 165, 191, 191, 191, 193, 193, 193, 202, 202, 202, 202, 202, 220, 220, 220, 228, 228, 228, 244, 259], "highest_longitudinal_frequency_at_gamma_cm-1": 260, "frequencies_at_zone_boundary_cm-1": {"L": [37, 37, 51, 55, 55, 77, 77, 79, 99, 100, 106, 106, 115, 115, 118, 137, 137, 154, 154, 157, 158, 174, 174, 180, 180, 189, 192, 199, 199, 202, 202, 205, 205, 218, 218, 218, 220, 220, 227, 240, 256, 259], "X": [43, 43, 51, 51, 85, 85, 88, 88, 100, 100, 104, 104, 107, 107, 124, 124, 136, 136, 154, 154, 170, 170, 178, 178, 184, 184, 196, 196, 197, 197, 211, 211, 214, 214, 217, 217, 227, 227, 234, 234, 242, 242]}, "dispersion_cm-1": {"(ζ, 0, 0)": {"ζ = 0": [0, 0, 0, 60, 60, 60, 77, 77, 80, 90, 90, 90, 122, 122, 146, 146, 147, 150, 150, 150, 158, 158, 165, 191, 191, 191, 193, 193, 193, 202, 202, 202, 202, 218, 220, 220, 228, 228, 228, 244, 259, 260], "ζ = 1/2*": [30, 30, 56, 56, 56, 75, 76, 87, 87, 90, 90, 91, 117, 126, 135, 136, 136, 152, 155, 160, 160, 160, 169, 186, 186, 192, 194, 195, 195, 201, 204, 206, 206, 215, 215, 222, 225, 225, 226, 247, 251, 253], "ζ = 1": [43, 43, 51, 51, 85, 85, 88, 88, 100, 100, 104, 104, 107, 107, 124, 124, 136, 136, 154, 154, 170, 170, 178, 178, 184, 184, 196, 196, 197, 197, 211, 211, 214, 214, 217, 217, 227, 227, 234, 234, 242, 242]}, "(ζ, ζ, 0)": {"ζ = 0": [0, 0, 0, 60, 60, 60, 77, 77, 80, 90, 90, 90, 122, 122, 146, 146, 147, 150, 150, 150, 158, 158, 165, 191, 191, 191, 193, 193, 193, 202, 202, 202, 202, 218, 220, 220, 228, 228, 228, 244, 259, 260], "ζ = 1/2*": [36, 44, 56, 62, 66, 77, 79, 81, 84, 89, 92, 108, 114, 129, 129, 131, 133, 154, 155, 158, 161, 164, 173, 179, 186, 191, 191, 198, 200, 201, 201, 205, 208, 211, 217, 220, 221, 227, 227, 247, 249, 253], "ζ = 1": [43, 43, 51, 51, 85, 85, 88, 88, 100, 100, 104, 104, 107, 107, 124, 124, 136, 136, 154, 154, 170, 170, 178, 178, 184, 184, 196, 196, 197, 197, 211, 211, 214, 214, 217, 217, 227, 227, 234, 234, 242, 242]}, "(ζ, ζ, ζ)": {"ζ = 0": [0, 0, 0, 60, 60, 60, 77, 77, 80, 90, 90, 90, 122, 122, 146, 146, 147, 150, 150, 150, 158, 158, 165, 191, 191, 191, 193, 193, 193, 202, 202, 202, 202, 218, 220, 220, 228, 228, 228, 244, 259, 260], "ζ = 1/4*": [23, 23, 52, 56, 63, 63, 81, 81, 86, 86, 87, 94, 124, 124, 136, 139, 139, 154, 154, 154, 163, 163, 164, 187, 187, 191, 191, 197, 197, 201, 201, 203, 203, 216, 218, 218, 225, 225, 226, 247, 256, 259], "ζ = 1/2": [37, 37, 51, 55, 55, 77, 77, 79, 99, 100, 106, 106, 115, 115, 118, 137, 137, 154, 154, 157, 158, 174, 174, 180, 180, 189, 192, 199, 199, 202, 202, 205, 205, 218, 218, 218, 220, 220, 227, 240, 256, 259]}}, "density_of_states": {"bin_width_cm-1": 20, "percent_of_modes": [0, 2, 7, 6, 10, 6, 8, 8, 8, 14, 15, 8, 6]}, "mean_frequency_cm-1": 155, "mean_frequency_by_element_cm-1": {"Ca": 175, "As": 140, "Se": 105}, "debye_temperature_of_the_mean_frequency_K": 297, "widest_gap_cm-1": 0, "zero_point_energy_meV_per_atom": 28.8, "vibrational_free_energy_meV_per_atom": {"50 K": 28, "100 K": 24, "200 K": 3, "298 K": -29, "600 K": -170, "1000 K": -416}, "vibrational_entropy_J_per_K_mol_atoms": {"50 K": 4.3, "100 K": 12.7, "200 K": 26.4, "298 K": 35.6, "600 K": 52.6, "1000 K": 65.2}, "isochoric_heat_capacity_J_per_K_mol_atoms": {"50 K": 7.8, "100 K": 16.6, "200 K": 22.2, "298 K": 23.7, "600 K": 24.6, "1000 K": 24.8}, "isochoric_specific_heat_at_298_K_J_per_g_K": 0.426, "mean_on_site_force_constant_N_per_m": {"Ca": 79, "As": 104, "Se": 61}, "rms_displacement_along_one_axis_at_298_K_Å": {"Ca": 0.121, "As": 0.118, "Se": 0.127}, "rms_displacement_along_one_axis_at_0_K_Å": {"Ca": 0.055, "As": 0.047, "Se": 0.05}}, "ground_state": {"method": "r²SCAN+rVV10", "program": "dft", "energy_above_hull_meV_per_atom": 128, "magnetic_order": "none"}, "notes_on_the_results": {"notes": ["The zone's boundary is listed only where a wave doubles the cell. The softest mode there has 43% of its kinetic energy on As, 43% on Ca and 14% on Se, and moves the atoms mostly across the wavevector.", "The spectrum has no gap wider than 6 cm⁻¹."]}, "run_times": {"this_property": ["r²SCAN+rVV10 single point (14 atoms, 4×4×4 k-mesh): 28 s on 4 vCPUs (Intel Xeon).", "r²SCAN+rVV10 single point, 14 runs: from 14 s to 75 s (both of those: 28 atoms, 32 k-points) on 16 vCPUs, summing to 8.7 min.", "r²SCAN DFPT permittivity and Born charges with their ground state (14 atoms, 4×4×4 k-mesh, further k-points of its own for the field's response): 18 s on 16 vCPUs (Intel Xeon).", "phonopy, phonon spectrum and thermal properties from given force constants (14 atoms): 2 s on 4 vCPUs (AMD EPYC).", "phonopy, phonon density of states from given force constants (14 atoms): 3 s on 4 vCPUs (AMD EPYC).", "phonopy, phonon dispersion from given force constants (14 atoms): 3 s on 4 vCPUs (AMD EPYC).", "Together these used 2.4 vCPU-hours."]}}